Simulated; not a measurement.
{"formula": "Sc4Mg5Zr", "space_group": "P4/mmm", "property": "orbital make-up of the electronic states", "method": {"name": "r²SCAN, with Löwdin's projections of the states", "program": "our DFT code", "known_error": "In our tests on 61 crystals, our DFT code and VASP agreed within 0.05 eV on a centre and 1 point on a share nine times in ten, but another choice of orbitals often changes a share by 10 to 60% of itself, and typically moves a centre by 0.1 eV, or by 0.3 for an early metal's d and 0.7 for a metal's p."}, "notes": ["Our DFT code projects the states on free atoms' orbitals, made orthogonal by Löwdin's method, and our own script averages over energy, so counts and shares are approximate.", "A shell's centre is the mean energy of the middle 80% of its filled states, over all its element's atoms, and its marks are the means around their 10% and 90% points. Its count includes its share of the bonds, so a formally empty shell has one too.", "Energies are from the Fermi level, and states are counted down to −17 eV. A shell may have gaps between its marks, so its centre is a mean and needn't be a level. Weight in a distant band can pull a mark far out, and the centre too.", "Densities of states are of both spins, and are converged to about 5%, except beside narrow peaks and in dips. Those at the Fermi level are averaged over about 0.1 eV, so beside a steep edge they take in its tail.", "The rest of the states lies in shells that aren't named, such as most elements' outer s, or in no orbital, as between the atoms. Most metals' empty p shells aren't projected on, so their neighbours' counts and shares take in part of that weight.", "The d shell of Sc is wide enough to take in part of the neighbours' states, so its weight in the filled states and at the Fermi level can be too high."], "caution": "The crystal's structure or ground state is in some doubt; see the notes after the results.", "values": {"filled_shells": {"Sc 3d": {"electrons_per_atom": 2.1, "centre_eV": -0.91, "lower_mark_eV": -2.5, "upper_mark_eV": -0.1}, "Zr 4d": {"electrons_per_atom": 3.6, "centre_eV": -1.14, "lower_mark_eV": -2.8, "upper_mark_eV": -0.2}}, "states_at_the_fermi_level_per_eV_per_atom": 0.93, "mean_states_per_eV_per_atom_in_ranges_from_the_fermi_level": {"−1.5 to 0 eV": 0.87, "−0.3 to 0 eV": 1.09, "0 to 0.3 eV": 0.85, "0 to 1.5 eV": 0.92}, "shares_at_the_fermi_level_percent": {"Sc 3d": 63, "Zr 4d": 15, "the rest": 22}, "states_at_the_fermi_level_per_eV_per_atom_of_its_element": {"Sc 3d": 1.46, "Zr 4d": 1.39}}, "structure": {"cell": {"a": 3.556, "c": 18.16}, "sites": [["Sc", "2g", 0, 0, 0.1008], ["Sc", "2g", 0, 0, 0.3049], ["Mg", "1c", 0.5, 0.5, 0], ["Mg", "2h", 0.5, 0.5, 0.2028], ["Mg", "2h", 0.5, 0.5, 0.4028], ["Zr", "1b", 0, 0, 0.5]], "relaxed_in": "r²SCAN", "starting_structure": "a calculated one from the Alexandria database"}, "ground_state": {"method": "r²SCAN", "program": "our DFT code", "energy_above_hull_meV_per_atom": 33, "magnetic_order": "antiferromagnetic", "kind_of_order_is_decided_in_this_method": false}, "notes_on_the_results": {"notes": ["Within 1.5 eV of the Fermi level the density of states, per eV and atom and averaged over about 0.1 eV, is highest (1.65) at the upper end of that range. Within 1.5 eV of the Fermi level it is lowest (0.51) at the lower end of that range.", "The remaining notes are on the crystal's structure and ground state.", "The magnetic order is undecided, since the lowest states are too close to rank with confidence. DFT often gives a metal weak moments that the real one lacks, so this one's may not be real."]}, "run_times": {"this_property": ["Our DFT code, r²SCAN single point with density of states (10 atoms, 300 k-points, 1,296-point k-mesh for the density of states, spin-polarised): 74 s on 16 vCPUs (AMD EPYC)."]}}